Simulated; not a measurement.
{"formula": "Ta3Nb4Sn", "space_group": "P4/mmm", "property": "plasma frequency and Fermi velocity", "method": {"name": "r²SCAN", "program": "The DFT code and BoltzTraP2 26.3.1", "known_error": "In our tests on 28 metals, its plasma frequencies missed the measured ones by 13% in the median and were mostly too high, most of all in the magnets Fe and FeSn, at 1.7 and 2.6 times the measured."}, "notes": ["BoltzTraP2 interpolated the bands from 144 irreducible k-points. The sums over the Fermi surface are at 300 K, without spin–orbit coupling. The plasma frequency is Drude's, unscreened. All electrons are taken to have one mean free path λ, which isn't calculated. Correlations that make electrons heavier are left out."], "values": {"plasma_frequency_eV": 4.56, "rms_fermi_velocity_1e5_m_per_s": 4.0, "resistivity_times_mean_free_path_1e-16_ohm_m2": 10.0, "lowest_plasma_frequency_eV": 4.43, "highest_plasma_frequency_eV": 4.82, "resistivity_times_mean_free_path_along_best_axis_1e-16_ohm_m2": 9.32, "resistivity_times_mean_free_path_along_worst_axis_1e-16_ohm_m2": 10.4}, "structure": {"cell": {"a": 4.722, "c": 6.62}, "sites": [["Ta", "1a", 0, 0, 0], ["Ta", "1b", 0, 0, 0.5], ["Ta", "1c", 0.5, 0.5, 0], ["Nb", "4i", 0, 0.5, 0.239], ["Sn", "1d", 0.5, 0.5, 0.5]], "relaxed_in": "r²SCAN", "starting_structure": "a calculated one from the Alexandria database"}, "ground_state": {"method": "r²SCAN", "program": "dft", "energy_above_hull_meV_per_atom": 93, "magnetic_order": "none"}, "notes_on_the_results": {"notes": ["The plasma frequency is 4.43 eV in the ab plane and 4.82 along c, with a root mean square of 4.56. On their own k-mesh, these sums have 0.92 states per eV and atom at the Fermi level.", "The resistivity times λ is 10.4 × 10⁻¹⁶ Ω m² in the ab plane and 9.32 along c, with a harmonic mean of 10.0."]}, "run_times": {"this_property": ["r²SCAN single point with band energies, 2 runs (8 atoms, 294 k-points): 12 s (bands at 60 k-points) and 14 s (bands at 144 k-points) on 4 vCPUs (AMD EPYC).", "r²SCAN single point with band energies (8 atoms, 294 k-points, bands at 320 k-points): 9 s on 16 vCPUs (AMD EPYC).", "BoltzTraP2, band interpolation and Boltzmann transport, 2 runs (8 atoms): 5 s (8 bands, 144 irreducible k-points) and 9 s (7 bands, 60 irreducible k-points) on 4 vCPUs (Intel Xeon).", "Together these used 5.1 vCPU-minutes."]}}